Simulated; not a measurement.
{"formula": "Ba2Sr7", "space_group": "P-31m", "property": "relaxed structure and formation energy", "method": {"name": "r²SCAN", "program": "dft", "known_error": "On alloys and other crystals with few anions or none in our tests, it missed measured formation enthalpies by 0.05 eV per atom and volumes by 1.5% on average. Its competing phases and elements may have used any of our builds. Put on one zero, their energies agreed within 0.13 meV per atom in nine of ten, but about one magnetic run in fifty ended in another state."}, "notes": ["A learned potential took the relaxation's first steps, and DFT finished it. No distortion of lower symmetry was looked for, except any that an order of spins or orbitals brings, so the crystal may be unstable against one.", "The hull is built from a list of measured and predicted phases of these elements, in the same method. Most of those were relaxed by a learned potential and then loosely by DFT, which in a few left the potential's cell as it was.", "The states at the Fermi level are averaged over about 0.1 eV.", "A label such as Sr1 counts that element's sites, in the structure's order.", "The formation energy is relative to bcc Ba and fcc Sr (ferromagnetic in r²SCAN, unlike the real metal; the moments lower that metal by about 8 meV per Sr atom)."], "caution": "Some of these results are doubtful; see the notes after them.", "structure": {"cell": {"a": 7.546, "c": 10.802}, "sites": [["Ba", "2c", "1/3", "2/3", 0], ["Sr", "1a", 0, 0, 0], ["Sr", "6k", 0.3315, 0, 0.336]], "relaxed_in": "r²SCAN", "before_relaxation": {"source": "a calculated one from the Alexandria database", "space_group": "P-31m", "cell": {"a": 7.46, "c": 10.538}, "sites": [["Ba", "2c", "1/3", "2/3", 0], ["Sr", "1a", 0, 0, 0], ["Sr", "6k", 0.3314, 0, 0.3366]]}}, "values": {"formation_energy_eV_per_atom": -0.002, "energy_above_hull_meV_per_atom": 7, "cohesive_energy_eV_per_atom": 1.85, "band_gap_eV": 0.0, "states_at_fermi_level_per_eV_per_atom": 1.01, "unenhanced_sommerfeld_coefficient_mJ_per_K2_per_mol_of_atoms": 2.38, "density_g_per_cm3": 2.77, "volume_Å3_per_atom": 59.19, "magnetic_order": "antiferromagnetic", "kind_of_order_is_decided_in_this_method": true, "net_moment_μB_per_formula_unit": 0.0, "dimensions_of_bonding": 3, "is_polar": false, "nearest_neighbours_Å": {"Sr–Sr": 4.33, "Ba–Ba": 4.36, "Ba–Sr": 4.36}, "neighbours": {"Ba": "3 Ba at 4.36 Å and 9 Sr (3 at 4.36 and 6 at 4.42 Å) [cuboctahedron]", "Sr1": "6 Ba at 4.36 Å and 6 Sr at 4.41 Å [cuboctahedron]", "Sr2": "10 Sr at 4.33 to 4.41 Å and 2 Ba at 4.42 Å [cuboctahedron]"}, "lowest_mixture_of_other_formulas": [{"formula": "BaSr17", "space_group": "C2/m", "share_of_atoms": 0.794, "formation_energy_eV_per_atom": -0.006, "structure_is_by_analogy": true}, {"formula": "Ba13Sr2", "space_group": "P-1", "share_of_atoms": 0.205, "formation_energy_eV_per_atom": -0.022, "structure_is_from": "Alexandria"}], "energy_above_that_mixture_meV_per_atom": 7}, "notes_on_the_results": {"notes": ["Another structure of this formula, one built by analogy with a form of Na₄Ba₂Sr₃, in space group P-3m1, lies 16 meV per atom above the crystal.", "The relaxed crystal is itself among the listed phases, one from Alexandria.", "DFT often gives a metal weak moments that the real one lacks, so this one's may not be real."]}, "run_times": {"relaxation_and_ground_state": ["The learned potential PET-MAD, first guess at the structure, which DFT may not use (9 atoms): 14 s on 4 vCPUs (AMD EPYC).", "r²SCAN single point, 7 runs (9 atoms): from 15 s (81 k-points, light settings) to 2.4 min (81 k-points, spin-polarised, light settings) on 4 vCPUs (AMD EPYC), summing to 8.1 min.", "r²SCAN single point, 6 runs (18 atoms, spin-polarised, light settings): from 19 s (50 k-points) to 42 s (48 k-points) on 16 vCPUs (AMD EPYC), summing to 3.2 min.", "r²SCAN relaxation, 5 runs (spin-polarised): from 29 s (9 atoms, 81 k-points, 6 steps) to 60 s (18 atoms, 96 k-points, 2 steps) on 16 vCPUs (AMD EPYC), summing to 3.5 min.", "r²SCAN single point with band energies (18 atoms, 96 k-points, bands at 36 k-points, spin-polarised): 73 s on 16 vCPUs (AMD EPYC).", "Together these used 2.7 vCPU-hours."]}}